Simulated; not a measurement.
{"layers_of": "Al(CH3)", "formula": "AlCH3", "series": "Only the coverage changes.", "face": "Co(0001)", "about": "Part of a network of reactions for the thermal atomic layer deposition of Co on itself. The slab was cut from the crystal at rev-vdW-DF2's lattice (a = 2.478, c = 4.003 Å), and is 6.0 Å thick, with its lowest 50% of atoms held. It's a magnet in rev-vdW-DF2, with up to 1.7 μB on an atom, and the learned potentials that proposed its structures take no spin. In rev-vdW-DF2's tests of this slab with Cl, CO and an adatom, a finer k-mesh than the energies' moved an energy of adsorption by up to 0.02 eV (1.2%), a wider cell (where the site was the same) by 0.01 eV (0.7%), and more held layers by 0.02 eV (0.9%), where the percentages are of those energies' mean size. r²SCAN+rVV10 makes the clean slab a stronger magnet than rev-vdW-DF2 does (1.80 μB an atom against 1.67), and can stand apart on it: counted from CH₄ and H₂, it puts a C atom 0.67 eV higher, against at most 0.13 on the pure metals without spin.", "method": "Plane-wave PAW DFT in our DFT code. rev-vdW-DF2 made the structures and vibrations, from starts that learned potentials proposed, and r²SCAN+rVV10, optB88-vdW and RPBE are single points on those structures. optB88-vdW is close kin to rev-vdW-DF2, so their agreement shows little. RPBE has no dispersion, so it binds large fragments too weakly, to the slab and to each other. A star marks what is adsorbed. Energies are electronic, with no zero-point energy unless they say so. PET-MAD ran with D3 dispersion. The slab is Co64, with its lowest 32 atoms held, in a cell of 0.85 nm² by 25 Å, with a dipole correction. Its k-mesh is 2×2 shifted for structures and 3×3 shifted for energies, which are extrapolated from a Gaussian smearing of 0.2 eV. Each energy had a search for lower electronic states. rev-vdW-DF2's also tested for a magnet, and the other methods have spin only where it found one. Each layer is the lowest that was found with every copy whole and touching the slab, and with no atom of the slab over about 1.8 Å from its site. It has to repeat with the cell, so an order that doesn't fit is missed. Copies may not come within bonding distance, of about 1.25 single bonds, except by metal, Si or B atoms, or as bare P. Nothing here tests a layer against breaking up, or against a compound of the film.", "known_errors": ["Against 9 binding energies of H, O and small molecules on Ru, Rh and Ir, derived from measurements, the mean absolute error was 0.33 eV (29% of the mean size) in rev-vdW-DF2, 0.49 (43%) in r²SCAN+rVV10, 0.33 (29%) in optB88-vdW and 0.29 (25%) in RPBE. In rev-vdW-DF2, all of them were too strong. RPBE's error is mostly that of NH₃ and two alkanes, which it binds too weakly or not at all. In rev-vdW-DF2, 7 differences between them of over 0.2 eV (0.61 on average) were 25% off, and 100% had the right sign. So rev-vdW-DF2 missed our pass mark (0.2 eV and 25%, with differences under 50% off and 85% right in sign). Trends between faces are barely tested. No measured case had a halogen, a precursor or a large ligand, or was on Mo or a compound.", "Against the 7 densest layers seen in vacuum on Ru and Rh, the mean absolute error was 0.10 of a layer (17% of the mean size) in rev-vdW-DF2, 0.14 (23%) in r²SCAN+rVV10, 0.10 (17%) in optB88-vdW and 0.08 (14%) in RPBE. Ours end where one more molecule binds by under 30 kT, partly at assumed temperatures, and Cl's and Br's were 56% and 31% too dense in rev-vdW-DF2, though slow sticking may limit the measured ones. Against 2 measured falls of binding with coverage on Ru, the mean absolute error was 0.18 eV (41% of the mean size) in rev-vdW-DF2, 0.15 (34%) in r²SCAN+rVV10, 0.18 (40%) in optB88-vdW and 0.07 (16%) in RPBE. So rev-vdW-DF2 met our pass mark (20% in the layers, and 0.2 eV and 50% in the falls). No measured case was of a large ligand, or on Mo or a compound.", "For 42 random fragments and faces, a search twice as long from another seed differed by 0.010 eV a copy on average over 216 counts (4% of their mean change with coverage), and 0.24 at worst, where no atom of the slab had moved by over 0.8 Å. Where one had, it was 0.037 eV a copy on average over 69 counts (11% of their mean change with coverage), and 0.23 at worst.", "In 54 random cases with no spin in the narrower cells, VASP's r²SCAN+rVV10 gave the changes in a copy's mean energy with coverage within 0.011 eV of this program's on average (2.4% of their mean size), and 0.05 eV at worst."], "search": "At each count the learned potential PET-MAD began 48 to 96 relaxations, of ordered and random arrangements and of changes to the lowest. Another learned potential also ranked the lowest, with short anneals. DFT relaxed up to 4 of each count, and a lower one may exist.", "reaction": "Al(solid) + CH4(g) → Al(CH3)* + 0.5 H2(g)", "how_to_read": "A further copy's energy is the mean for those added since the row before. Structures have z from the clean slab's highest atom, and leave out H. Distances between copies leave out H. Only the last listed copy vibrates, with everything else still, and it needn't be a typical one.", "clean_face_in_rev-vdW-DF2": {"sides_Å": [[9.91, 0.0], [-4.96, 8.58]], "repeats_of_its_smallest_cell": 16, "work_function_eV": 5.21, "highest_atoms_Å": "Co 0.00 1.43 -1.94; Co -1.24 3.57 -1.94; Co -2.48 5.72 -1.94; Co -3.72 7.87 -1.94; Co 2.48 1.43 -1.94; Co 1.24 3.57 -1.94; Co 0.00 5.72 -1.94; Co -1.24 7.87 -1.94; Co 4.96 1.43 -1.94; Co 3.72 3.57 -1.94; Co 2.48 5.72 -1.94; Co 1.24 7.87 -1.94; Co 7.44 1.43 -1.94; Co 6.20 3.58 -1.94; Co 4.96 5.72 -1.94; Co 3.72 7.87 -1.94; Co 1.24 0.71 0.00; Co 0.00 2.86 0.00; Co -1.24 5.01 0.00; Co -2.48 7.15 0.00; Co 3.72 0.72 0.00; Co 2.47 2.86 0.00; Co 1.24 5.01 0.00; Co 0.00 7.15 0.00; Co 6.19 0.71 0.00; Co 4.95 2.86 0.00; Co 3.72 5.01 0.00; Co 2.48 7.15 0.00; Co 8.67 0.71 0.00; Co 7.43 2.86 0.00; Co 6.19 5.01 0.00; Co 4.95 7.15 0.00"}, "layers": [{"copies": 1, "per_nm²": 1.2, "each_further_copy_eV": {"rev-vdW-DF2": -0.65, "r²SCAN+rVV10": -0.59, "optB88-vdW": -0.75, "RPBE": -0.26, "range": "0.49 eV, 87% of their mean size (0.16 eV without RPBE)", "signs": "agree"}, "in_rev-vdW-DF2": {"copies_by_their_bonds": {"Al to 3 Co": 1}, "bonds_to_the_slab_Å": {"Al–Co": "2.42 to 2.43"}, "mean_bader_charge_e": 0.98, "work_function_eV": 4.76, "moment_of_the_cell_μB": {"clean": 106.89, "with_it": 106.02}, "largest_move_of_a_slab_atom_Å": 0.03, "the_last_copy's_wavenumbers_cm-1": "31 65 71 105 107 241 624 625 648 1161 1392 1393 2938 3020 3020", "structure_Å": "Al 7.43 4.30 1.94; C 7.43 4.30 3.90"}}, {"copies": 3, "per_nm²": 3.5, "each_further_copy_eV": {"rev-vdW-DF2": -0.75, "r²SCAN+rVV10": -0.59, "optB88-vdW": -0.86, "RPBE": -0.25, "range": "0.61 eV, 100% of their mean size (0.27 eV without RPBE)", "signs": "agree"}, "mean_of_all_copies_eV": {"rev-vdW-DF2": -0.72, "r²SCAN+rVV10": -0.59, "optB88-vdW": -0.82, "RPBE": -0.26}, "in_rev-vdW-DF2": {"copies_by_their_bonds": {"Al to 3 Co": 3}, "bonds_to_the_slab_Å": {"Al–Co": "2.38 to 2.43"}, "to_the_nearest_other_copy_Å": "3.11 to 3.12", "contacts_of_bonding_length_between_copies": {"Al–Al": 2}, "mean_bader_charge_e": 1.02, "work_function_eV": 4.48, "moment_of_the_cell_μB": {"clean": 106.89, "with_it": 103.69}, "largest_move_of_a_slab_atom_Å": 0.09, "the_last_copy's_wavenumbers_cm-1": "100 104 132 144 160 248 620 624 630 1158 1390 1394 2932 3007 3019", "structure_Å": "Al 3.88 6.42 1.93; C 4.16 6.29 3.87; Al 6.24 2.31 1.93; C 6.27 2.60 3.87; Al 1.09 7.78 1.94; C 0.74 7.58 3.87"}}, {"copies": 4, "per_nm²": 4.7, "each_further_copy_eV": {"rev-vdW-DF2": -0.82, "r²SCAN+rVV10": -0.67, "optB88-vdW": -0.92, "RPBE": -0.23, "range": "0.69 eV, 105% of their mean size (0.25 eV without RPBE)", "signs": "agree"}, "mean_of_all_copies_eV": {"rev-vdW-DF2": -0.74, "r²SCAN+rVV10": -0.61, "optB88-vdW": -0.85, "RPBE": -0.25}, "in_rev-vdW-DF2": {"copies_by_their_bonds": {"Al to 3 Co": 4}, "bonds_to_the_slab_Å": {"Al–Co": "2.37 to 2.42"}, "to_the_nearest_other_copy_Å": "3.08 to 3.09", "contacts_of_bonding_length_between_copies": {"Al–Al": 4}, "mean_bader_charge_e": 1.04, "work_function_eV": 4.49, "moment_of_the_cell_μB": {"clean": 106.89, "with_it": 102.24}, "largest_move_of_a_slab_atom_Å": 0.09, "the_last_copy's_wavenumbers_cm-1": "94 103 146 147 159 249 620 622 631 1156 1392 1393 2928 3000 3021", "structure_Å": "Al 7.42 4.08 1.93; C 7.42 3.64 3.85; Al 2.48 4.08 1.93; C 2.49 3.66 3.86; Al 4.96 5.93 1.93; C 4.96 6.35 3.85; Al 0.00 5.92 1.93; C -0.01 6.33 3.86"}}, {"copies": 5, "per_nm²": 5.9, "each_further_copy_eV": {"rev-vdW-DF2": -0.74, "r²SCAN+rVV10": -0.53, "optB88-vdW": -0.87, "RPBE": -0.08, "range": "0.79 eV, 142% of their mean size (0.34 eV without RPBE)", "signs": "agree"}, "mean_of_all_copies_eV": {"rev-vdW-DF2": -0.74, "r²SCAN+rVV10": -0.59, "optB88-vdW": -0.85, "RPBE": -0.21}, "in_rev-vdW-DF2": {"copies_by_their_bonds": {"Al to 3 Co": 5}, "bonds_to_the_slab_Å": {"Al–Co": "2.37 to 2.43"}, "to_the_nearest_other_copy_Å": "3.06 to 3.09", "contacts_of_bonding_length_between_copies": {"Al–Al": 4}, "mean_bader_charge_e": 1.02, "work_function_eV": 4.4, "moment_of_the_cell_μB": {"clean": 106.89, "with_it": 101.45}, "largest_move_of_a_slab_atom_Å": 0.09, "the_last_copy's_wavenumbers_cm-1": "77 104 115 133 145 249 616 622 633 1157 1387 1392 2927 3004 3009", "structure_Å": "Al -0.16 5.68 1.93; C -0.50 5.54 3.87; Al 5.02 0.18 1.92; C 5.12 0.50 3.85; Al 2.47 4.11 1.93; C 2.47 3.64 3.85; Al 5.11 5.68 1.93; C 5.45 5.54 3.86; Al -0.09 0.17 1.91; C -0.18 0.50 3.85"}}, {"copies": 6, "per_nm²": 7.1, "each_further_copy_eV": {"rev-vdW-DF2": -0.78, "r²SCAN+rVV10": -0.64, "optB88-vdW": -0.88, "RPBE": 0.12, "range": "1.00 eV, 165% of their mean size (0.24 eV without RPBE)", "signs": "differ, but only by RPBE's"}, "mean_of_all_copies_eV": {"rev-vdW-DF2": -0.75, "r²SCAN+rVV10": -0.6, "optB88-vdW": -0.86, "RPBE": -0.16}, "in_rev-vdW-DF2": {"copies_by_their_bonds": {"Al to 3 Co": 6}, "bonds_to_the_slab_Å": {"Al–Co": "2.38 to 2.43"}, "to_the_nearest_other_copy_Å": "3.04", "contacts_of_bonding_length_between_copies": {"Al–Al": 6}, "mean_bader_charge_e": 1.04, "work_function_eV": 4.42, "moment_of_the_cell_μB": {"clean": 106.89, "with_it": 100.11}, "largest_move_of_a_slab_atom_Å": 0.09, "the_last_copy's_wavenumbers_cm-1": "119 145 154 177 209 249 613 620 626 1156 1391 1394 2940 3018 3024", "structure_Å": "Al 1.05 3.54 1.91; C 0.65 3.45 3.85; Al 3.65 1.97 1.92; C 3.53 1.58 3.85; Al 1.11 6.59 1.92; C 0.83 6.87 3.86; Al 6.32 3.43 1.92; C 6.59 3.14 3.85; Al 3.78 8.05 1.91; C 3.89 8.43 3.85; Al -3.53 6.47 1.92; C -3.15 6.56 3.85"}}, {"copies": 7, "per_nm²": 8.2, "each_further_copy_eV": {"rev-vdW-DF2": -0.35, "r²SCAN+rVV10": -0.41, "optB88-vdW": -0.4, "RPBE": 0.69, "range": "1.10 eV, 238% of their mean size (0.06 eV without RPBE)", "signs": "differ, but only by RPBE's"}, "mean_of_all_copies_eV": {"rev-vdW-DF2": -0.69, "r²SCAN+rVV10": -0.57, "optB88-vdW": -0.79, "RPBE": -0.04}, "in_rev-vdW-DF2": {"copies_by_their_bonds": {"Al to 3 Co": 7}, "bonds_to_the_slab_Å": {"Al–Co": "2.33 to 2.52"}, "to_the_nearest_other_copy_Å": "2.95 to 2.97", "contacts_of_bonding_length_between_copies": {"Al–Al": 9}, "mean_bader_charge_e": 1.04, "work_function_eV": 4.42, "moment_of_the_cell_μB": {"clean": 106.89, "with_it": 98.69}, "largest_move_of_a_slab_atom_Å": 0.13, "the_last_copy's_wavenumbers_cm-1": "179 180 203 204 244 335 607 621 623 1155 1396 1397 2947 3027 3028", "structure_Å": "Al 2.85 4.28 1.89; C 3.46 4.24 3.76; Al 0.13 5.61 1.93; C 0.36 5.35 3.88; Al -5.15 8.27 1.89; C -5.50 7.77 3.77; Al 7.47 1.60 1.93; C 7.58 1.93 3.88; Al 2.32 1.37 1.93; C 1.98 1.31 3.89; Al 7.26 4.62 1.89; C 6.99 5.18 3.77; Al 4.96 0.00 1.95; C 4.96 0.00 3.93"}}, {"copies": 8, "per_nm²": 9.4, "each_further_copy_eV": {"rev-vdW-DF2": 0.73, "r²SCAN+rVV10": 0.99, "optB88-vdW": 0.65, "RPBE": 1.98, "range": "1.33 eV, 122% of their mean size (0.34 eV without RPBE)", "signs": "agree"}, "mean_of_all_copies_eV": {"rev-vdW-DF2": -0.51, "r²SCAN+rVV10": -0.38, "optB88-vdW": -0.61, "RPBE": 0.22}, "in_rev-vdW-DF2": {"copies_by_their_bonds": {"Al to 3 Co": 8}, "bonds_to_the_slab_Å": {"Al–Co": "2.35 to 2.43"}, "to_the_nearest_other_copy_Å": "2.90 to 2.95", "contacts_of_bonding_length_between_copies": {"Al–Al": 8}, "mean_bader_charge_e": 1.04, "work_function_eV": 4.37, "moment_of_the_cell_μB": {"clean": 106.89, "with_it": 97.29}, "largest_move_of_a_slab_atom_Å": 0.11, "the_last_copy's_wavenumbers_cm-1": "156 189 228 245 285 417 600 606 627 1156 1402 1416 3007 3089 3094", "structure_Å": "Al -1.21 8.03 1.88; C -1.10 8.57 3.78; Al 3.71 7.81 1.93; C 3.62 7.83 3.91; Al -3.63 6.35 1.92; C -3.50 6.07 3.88; Al 1.23 1.96 1.89; C 1.13 1.42 3.79; Al 1.16 6.36 1.92; C 0.93 6.25 3.89; Al 6.22 2.17 1.94; C 6.31 2.16 3.92; Al 3.66 3.64 1.91; C 3.52 3.92 3.86; Al -1.15 3.62 1.91; C -0.92 3.73 3.88"}}, {"copies": 9, "per_nm²": 10.6, "each_further_copy_eV": {"rev-vdW-DF2": 0.9, "r²SCAN+rVV10": 0.65, "optB88-vdW": 0.98, "RPBE": 1.85, "range": "1.20 eV, 110% of their mean size (0.33 eV without RPBE)", "signs": "agree"}, "mean_of_all_copies_eV": {"rev-vdW-DF2": -0.36, "r²SCAN+rVV10": -0.27, "optB88-vdW": -0.43, "RPBE": 0.4}, "in_rev-vdW-DF2": {"copies_by_their_bonds": {"Al to 3 Co": 6, "Al to 4 Co": 3}, "bonds_to_the_slab_Å": {"Al–Co": "2.30 to 2.92"}, "to_the_nearest_other_copy_Å": "2.93 to 2.97", "contacts_of_bonding_length_between_copies": {"Al–Al": 15}, "mean_bader_charge_e": 0.99, "work_function_eV": 4.46, "moment_of_the_cell_μB": {"clean": 106.89, "with_it": 97.06}, "largest_move_of_a_slab_atom_Å": 0.21, "the_last_copy_is_bonded": "Al to 3 Co", "the_last_copy's_wavenumbers_cm-1": "182 191 221 312 316 412 592 614 621 1143 1437 1440 3037 3114 3128", "structure_Å": "Al -0.70 8.17 1.98; C -0.46 8.33 3.94; Al 3.16 8.20 1.98; C 2.90 8.33 3.94; Al -0.84 2.39 1.86; C -0.47 2.60 3.78; Al 3.31 2.36 1.86; C 2.92 2.60 3.77; Al -2.25 5.58 2.03; C -2.08 5.49 4.01; Al 1.24 5.97 1.86; C 1.22 5.53 3.77; Al 6.19 2.94 1.98; C 6.19 2.66 3.94; Al 1.23 -0.43 2.02; C 1.22 -0.24 4.00; Al 4.70 5.59 2.02; C 4.53 5.49 4.00"}}, {"copies": 10, "per_nm²": 11.8, "each_further_copy_eV": {"rev-vdW-DF2": 3.93, "r²SCAN+rVV10": 4.02, "optB88-vdW": 4.17, "RPBE": 5.07, "range": "1.14 eV, 27% of their mean size (0.24 eV without RPBE)", "signs": "agree"}, "mean_of_all_copies_eV": {"rev-vdW-DF2": 0.07, "r²SCAN+rVV10": 0.16, "optB88-vdW": 0.03, "RPBE": 0.86}, "in_rev-vdW-DF2": {"copies_by_their_bonds": {"Al to 3 Co": 8, "Al to 4 Co": 1, "Al to 4 Co; C to 1 Co; H to 1 Co": 1}, "bonds_to_the_slab_Å": {"Al–Co": "2.31 to 2.98", "C–Co": "2.17", "H–Co": "1.75"}, "to_the_nearest_other_copy_Å": "2.09 to 2.98", "contacts_of_bonding_length_between_copies": {"Al–Al": 16, "Al–C": 2}, "mean_bader_charge_e": 0.86, "work_function_eV": 4.13, "moment_of_the_cell_μB": {"clean": 106.89, "with_it": 97.76}, "largest_move_of_a_slab_atom_Å": 0.21, "the_last_copy_is_bonded": "Al to 3 Co", "the_last_copy's_wavenumbers_cm-1": "127 212 230 300 327 340 569 591 592 1144 1410 1431 3051 3124 3141", "structure_Å": "Al 0.05 4.13 1.95; C -0.31 4.34 3.89; Al 4.87 8.52 1.76; C 4.70 7.29 3.51; Al -1.29 7.59 2.10; C -1.77 7.35 4.06; Al 3.05 4.01 2.03; C 3.20 3.92 4.04; Al 4.95 1.36 2.08; C 5.01 1.08 4.07; Al 7.78 1.57 1.99; C 8.02 1.48 4.00; Al -5.24 6.04 1.77; C -3.06 5.68 1.98; Al 6.10 3.75 2.24; C 6.18 4.18 4.25; Al 2.05 1.49 1.97; C 1.46 1.51 3.90; Al 1.45 6.76 1.98; C 1.65 6.74 3.96"}}, {"copies": 11, "per_nm²": 12.9, "mean_of_all_copies_eV": {"rev-vdW-DF2": 0.41, "r²SCAN+rVV10": 0.48, "optB88-vdW": 0.34, "RPBE": 1.14}, "in_rev-vdW-DF2": {"copies_by_their_bonds": {"Al to 4 Co": 6, "Al to 3 Co": 3, "Al to 1 Co": 1, "Al to 2 Co": 1}, "bonds_to_the_slab_Å": {"Al–Co": "2.26 to 2.85"}, "to_the_nearest_other_copy_Å": "2.13 to 2.70", "contacts_of_bonding_length_between_copies": {"Al–Al": 21, "Al–C": 4}, "mean_bader_charge_e": 0.81, "work_function_eV": 3.89, "moment_of_the_cell_μB": {"clean": 106.89, "with_it": 98.47}, "largest_move_of_a_slab_atom_Å": 1.33, "the_last_copy_is_bonded": "Al to 4 Co", "the_last_copy's_wavenumbers_cm-1": "170 241 280 328 376 520 590 606 674 1191 1414 1434 3032 3128 3198", "structure_Å": "Al 0.15 5.58 2.02; C 0.40 5.28 4.02; Al 6.04 2.52 3.83; C 5.96 3.14 5.76; Al 2.50 4.26 1.83; C 1.39 2.78 2.78; Al 3.01 7.75 1.89; C 3.07 7.63 3.90; Al 3.38 1.99 2.85; C 3.04 2.20 4.94; Al 0.51 9.02 2.24; C 0.72 9.08 4.39; Al 4.81 5.33 1.80; C 3.64 4.92 3.52; Al -1.66 7.58 2.41; C -1.69 7.51 4.48; Al 7.31 4.55 1.83; C 6.73 5.18 3.65; Al -2.17 1.86 1.87; C -1.70 2.43 3.87; Al -4.26 8.25 1.85; C -4.21 8.61 3.81"}}], "denser_layers": "The search stopped once further copies bound over 3.5 eV more weakly than a lone one on PET-MAD. Beyond 9 in the cell further copies bind over 3.5 eV more weakly than a lone one in rev-vdW-DF2, so those rows are forced packings. A real layer may saturate well before that, or take up more by rebuilding the face further.", "lower_structures": ["In rev-vdW-DF2, with 10 in the cell, a start in which a copy broke up ended 0.28 eV a cell lower, so that layer is at best metastable.", "In rev-vdW-DF2, with 11 in the cell, a start in which a copy broke up ended 6.81 eV a cell lower, so that layer is at best metastable."], "whether_the_methods_agree_on_further_copies": {"margin_eV": 0.05, "on_each_member's_sign": {"agree": 7, "disagree": 2}, "on_each_pair's_order": {"agree": 26, "disagree": 4, "too_close_to_tell": 6}}, "doubts": ["Some of these results are doubtful; see the notes after them."], "notes_on_the_results": {"doubts": ["The layer of 4 changes the cell's moment by -4.7 μB in rev-vdW-DF2, but by -2.2 in r²SCAN+rVV10, so their magnetic states may differ.", "The layer of 5 changes the cell's moment by -5.4 μB in rev-vdW-DF2, but by -2.6 in r²SCAN+rVV10, so their magnetic states may differ.", "The layer of 6 changes the cell's moment by -6.8 μB in rev-vdW-DF2, but by -2.8 in r²SCAN+rVV10, so their magnetic states may differ.", "The layer of 7 changes the cell's moment by -8.2 μB in rev-vdW-DF2, but by -3.4 in r²SCAN+rVV10, so their magnetic states may differ.", "The layer of 8 changes the cell's moment by -9.6 μB in rev-vdW-DF2, but by -4.1 in r²SCAN+rVV10, so their magnetic states may differ.", "The layer of 9 changes the cell's moment by -9.8 μB in rev-vdW-DF2, but by -4.4 in r²SCAN+rVV10, so their magnetic states may differ.", "The layer of 10 changes the cell's moment by -9.1 μB in rev-vdW-DF2, but by -4.1 in r²SCAN+rVV10, so their magnetic states may differ.", "The layer of 11 changes the cell's moment by -8.4 μB in rev-vdW-DF2, but by -3.4 in r²SCAN+rVV10, so their magnetic states may differ.", "With 11 in the cell, atoms of the slab move by up to 1.3 Å, which the listed structures don't show. So those energies include a lifting of atoms or a rebuilding of the face, which wasn't searched for itself. They can lie several eV a cell above the lowest, so no further copy's energy is listed between such a row and the next."]}, "run_times": ["a search for a fragment's layers with the learned potential PET-MAD (119 atoms): 3,625 s on 16 vCPUs (AMD EPYC).", "anneals by molecular dynamics, and relaxations with a learned potential, and not DFT, 10 runs (69 to 119 atoms): 81 to 140 s each on one shared H100.", "relaxations with a learned potential, and not DFT, 10 runs (69 to 119 atoms): 1 to 6 s each on one shared H100.", "rev-vdW-DF2 relaxation of a slab in our DFT code, 41 runs (64 to 119 atoms): 82 to 1,940 s each on 16 vCPUs (AMD EPYC, Intel Xeon).", "rev-vdW-DF2 single point on a slab in our DFT code, with a search for lower electronic states, 8 runs (64 to 99 atoms): 125 to 445 s each on 16 vCPUs (AMD EPYC, Intel Xeon).", "r²SCAN+rVV10 single point on a slab in our DFT code, with a search for lower electronic states, 7 runs (64 to 99 atoms): 301 to 1,062 s each on 16 vCPUs (AMD EPYC, Intel Xeon).", "optB88-vdW single point on a slab in our DFT code, with a search for lower electronic states, 7 runs (64 to 99 atoms): 136 to 667 s each on 16 vCPUs (AMD EPYC, Intel Xeon).", "RPBE single point on a slab in our DFT code, with a search for lower electronic states, 7 runs (64 to 99 atoms): 103 to 549 s each on 16 vCPUs (AMD EPYC, Intel Xeon).", "rev-vdW-DF2 force constants of an adsorbate by finite differences in our DFT code, 10 runs (69 to 119 atoms): 574 to 1,950 s each on 16 vCPUs (AMD EPYC, Intel Xeon).", "rev-vdW-DF2 single point on a slab in our DFT code, with a search for lower electronic states, 4 runs (104 to 119 atoms): 132 to 195 s each on 32 vCPUs (AMD EPYC, Intel Xeon).", "r²SCAN+rVV10 single point on a slab in our DFT code, with a search for lower electronic states, 4 runs (104 to 119 atoms): 216 to 506 s each on 32 vCPUs (AMD EPYC, Intel Xeon).", "optB88-vdW single point on a slab in our DFT code, with a search for lower electronic states, 4 runs (104 to 119 atoms): 119 to 697 s each on 32 vCPUs (AMD EPYC, Intel Xeon).", "RPBE single point on a slab in our DFT code, with a search for lower electronic states, 4 runs (104 to 119 atoms): 100 to 618 s each on 32 vCPUs (AMD EPYC, Intel Xeon)."]}